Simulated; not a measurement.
{"formula": "In(SeO3)Cl", "space_group": "Pbca", "property": "band gap", "method": {"name": "HSE06, without phonons or spin–orbit coupling, but for the values that name the coupling", "program": "dft", "known_error": "In our tests on crystals other than halides to which it gave 4 to 6 eV, HSE06 missed 14 measured band gaps by 0.4 eV on average, nearly always too narrow, and 28 edges of absorption by as much, either way."}, "structure": {"cell": {"a": 7.052, "b": 16.077, "c": 7.061}, "sites": [["In", "8c", 0.0839, 0.1537, 0.2492], ["Se", "8c", 0.1692, 0.6585, 0.6848], ["Cl", "8c", 0.1675, 0.5426, 0.1914], ["O", "8c", -0.0246, 0.6513, 0.5457], ["O", "8c", 0.1365, 0.1562, 0.5451], ["O", "8c", 0.1657, 0.732, 0.219]], "relaxed_in": "r²SCAN+rVV10", "starting_structure": "a calculated one from the Materials Project"}, "values": {"band_gap_eV": 5.01, "gap_type": "direct", "valence_top_at": "Γ", "conduction_bottom_at": "Γ", "least_direct_gap_eV": 5.01, "band_gap_with_spin_orbit_eV": 5.01}, "ground_state": {"method": "r²SCAN+rVV10", "program": "dft", "energy_above_hull_meV_per_atom": 0, "band_gap_eV": 4.07, "magnetic_order": "none"}, "notes_on_the_results": {"notes": ["Spin–orbit coupling doesn't change the gap in r²SCAN on this structure, and so is taken not to change HSE06's."]}, "run_times": {"this_property": ["HSE06 single point with band energies (48 atoms, 8 k-points, bands at 5 k-points): 39 s on 32 vCPUs (AMD EPYC).", "r²SCAN single point (48 atoms, 18 k-points): 29 s on 4 vCPUs (AMD EPYC).", "r²SCAN single point (48 atoms, 60 k-points): 31 s on 16 vCPUs (AMD EPYC).", "r²SCAN single point with band energies, 2 runs (48 atoms, 18 k-points): 17 s (bands at 4 k-points) and 29 s (bands at 36 k-points) on 16 vCPUs (AMD EPYC).", "r²SCAN+SOC single point with band energies (48 atoms, 18 k-points, with a search for the band edges over many further k-points): 54 s on 16 vCPUs (AMD EPYC).", "Together these used 58 vCPU-minutes.", "Of these, the runs added for a study of the band edges with spin–orbit coupling (methods run: r²SCAN, r²SCAN+SOC) used 37 vCPU-minutes.", "A calculation may also rest on runs that weren't added for it."]}}